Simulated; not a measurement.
{"material": "amorphous Si₆₄N₂₆C₁₀ at 2.445 g/cm³", "nominal_atomic_percent": {"C": 10.0, "N": 26.0, "Si": 64.0}, "how_its_cells_were_made": "Learned potentials (NEPs) cooled 6 melts of about 100 atoms (starting temperature 3300 to 4200 K) at 7.3 to 33 K/ps, at the stated density. Of several coolings of each, the amorphous one of lowest energy was annealed by the learned potential PET-MAD. The amorphous ones were 2 from NEP89 and 4 from the NEP fitted to PBEsol. VASP, in r²SCAN+rVV10 without spin, then relaxed each glass's atoms at 0 K. Springs hindered gas molecules from forming while it was hot. The density is an input. So fast a quench leaves far more dangling bonds than a real film has, and the composition may really crystallise or unmix.", "cell": "Number 3 of 6. One cell's values scatter about the glass's.", "atoms_in_the_cell": {"C": 10, "N": 26, "Si": 64}, "structure": {"method": "A learned potential's quench, last relaxed in r²SCAN+rVV10 by our DFT code.", "cubic_cell_side_angstrom": 11.572, "positions_angstrom": {"C": [[9.87, 7.03, 3.19], [4.32, 11.03, 7.13], [5.39, 9.8, 4.09], [8.81, 8.37, 8.48], [2.43, 10.35, 5.3], [6.17, 7.53, 1.97], [11.05, 10.67, 3.95], [10.0, 8.6, 9.15], [7.1, 6.31, 1.77], [10.66, 9.77, 9.73]], "N": [[2.14, 5.47, 7.19], [2.76, 5.46, 2.59], [10.37, 9.01, 1.01], [4.1, 6.54, 9.0], [1.21, 7.62, 8.83], [5.51, 8.18, 10.73], [8.76, 6.55, 4.09], [3.43, 9.31, 9.24], [1.48, 9.18, 11.32], [4.93, 5.67, 0.13], [10.06, 5.87, 8.79], [3.21, 10.75, 1.72], [3.45, 7.77, 3.9], [10.71, 9.33, 3.83], [3.43, 7.85, 1.14], [0.0, 6.68, 11.17], [7.71, 8.81, 5.75], [1.06, 7.39, 5.11], [0.97, 7.74, 2.26], [1.34, 10.68, 8.39], [8.03, 9.48, 2.88], [8.19, 6.13, 6.64], [5.9, 8.66, 8.03], [6.03, 6.83, 4.81], [3.26, 8.11, 6.85], [6.93, 6.12, 9.07]], "Si": [[1.35, 5.66, 5.59], [4.97, 7.33, 0.58], [9.25, 2.66, 10.0], [0.31, 8.13, 0.64], [5.86, 0.02, 10.34], [2.66, 6.93, 8.04], [10.83, 2.93, 0.11], [9.94, 4.16, 8.4], [5.96, 1.21, 2.35], [4.26, 5.19, 10.14], [2.15, 0.6, 1.28], [7.72, 7.13, 5.32], [11.43, 11.3, 9.15], [4.28, 9.27, 7.72], [2.28, 4.44, 1.32], [3.07, 2.6, 4.63], [2.99, 9.43, 0.57], [2.54, 8.42, 5.29], [9.78, 0.53, 3.76], [6.82, 9.33, 1.58], [0.59, 5.02, 11.39], [2.79, 3.86, 7.74], [11.16, 7.09, 9.45], [4.54, 9.64, 10.52], [8.66, 5.76, 2.54], [7.75, 0.56, 5.04], [5.19, 3.14, 7.58], [7.85, 10.97, 0.08], [10.89, 4.16, 5.31], [9.73, 1.11, 8.19], [6.22, 4.47, 9.2], [2.32, 3.94, 10.08], [5.4, 1.87, 0.17], [2.39, 11.27, 7.09], [1.07, 11.29, 4.44], [4.36, 10.95, 5.22], [9.35, 3.35, 1.93], [0.14, 0.61, 11.46], [5.31, 1.6, 4.54], [2.61, 7.21, 2.49], [1.47, 1.64, 3.25], [6.51, 3.46, 5.64], [11.55, 7.76, 3.75], [6.49, 5.1, 0.64], [4.95, 10.67, 2.36], [10.89, 2.62, 3.55], [5.69, 7.37, 9.18], [1.64, 9.24, 9.48], [9.59, 8.81, 2.59], [7.73, 0.11, 7.32], [5.21, 7.96, 3.72], [11.19, 2.67, 7.06], [7.52, 9.3, 7.46], [5.53, 0.69, 8.06], [8.27, 1.08, 1.89], [1.85, 2.02, 6.65], [3.12, 4.89, 4.24], [10.12, 10.31, 11.4], [7.14, 3.26, 10.93], [7.29, 9.94, 4.44], [5.3, 5.3, 5.01], [3.14, 2.51, 0.22], [8.49, 6.57, 8.29], [8.71, 4.48, 6.33]]}}, "density": {"method": "It's an input.", "g_per_cm3": 2.45}, "pressure": {"method": "The static pressure at that density, in r²SCAN+rVV10 by our DFT code.", "known_error": "It was within 1.5 GPa of VASP's in 19 films. It depends on the quench, and isn't a prediction of a deposited film's stress.", "gpa": -5.2}, "thermal_conductivity": {"method": "Calculated by the harmonic theory of Allen and Feldman, in r²SCAN+rVV10 without spin, by our plane-wave PAW DFT code. That relaxed the cell's atoms again at its volume, to 0.003 eV/Å, and found its force constants by perturbation theory, at 500 eV and the k-point (¼, ¼, ¼). They were interpolated to 4×4×4 wavevectors. The long-ranged forces of the Born charges are left out in this cell, and the levels there are smeared by 0.05 eV. A mode's diffusivity sums its couplings to the others by the heat flux, and we gave that sum's delta function a Gaussian's standard deviation of 1.4 meV, which is four spacings of the lower half of the modes. The modes have Bose–Einstein statistics, and the structure is frozen at every temperature. Anharmonicity, the long free paths of sound waves, any electrons' heat and a film's interfaces are left out.", "known_error": "It failed its check, and can read far too low. For 17 films of silicon nitride, silicon and carbon at room temperature, it gave a median 0.7 of the measured value, and 0.4 to 1.0 for eight in ten. It told them apart no better than one constant does. Hydrogenated silicon came out at a third of the measured value, and a bulk diamond-like carbon at under a tenth. Three carbon films read 0.8 to 1.5 at room temperature, and 0.4 to 0.9 at 100 K.", "cautions": ["Some of these results are doubtful; see the notes after them."], "at_300_k_w_per_m_k": 0.893, "along_x_y_and_z_at_300_k_w_per_m_k": [1.05, 0.79, 0.844], "by_temperature_w_per_m_k": {"100 K": 0.436, "150 K": 0.632, "200 K": 0.758, "250 K": 0.839, "300 K": 0.893, "400 K": 0.957, "500 K": 0.991, "600 K": 1.01}, "notes_on_the_results": {"cautions": ["In this cell, halving or doubling the Gaussian changes the value at 100 K by 16%.", "Its response to a field was very uneven, or off by over 10% by the program's estimate, so it was run again without the field."]}}, "run_times": ["r²SCAN+rVV10 relaxation, perturbation theory with a field and Allen–Feldman sums in our DFT code (100 atoms): 741 s on 16 vCPUs (AMD EPYC).", "r²SCAN+rVV10 relaxation, perturbation theory and Allen–Feldman sums in our DFT code (100 atoms): 556 s on 16 vCPUs (AMD EPYC)."]}